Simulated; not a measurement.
{"series": "Mn through openings in monolayer 1H-MoSe₂", "what_changes": "the opening", "about": "These values are gathered from the members' own records, and the series may have further members that aren't given here. A pair of members is compared in the methods that have both. The methods disagree on it if two put it in opposite orders, each by more than any stated margin, and it's otherwise too close to tell if one is within that margin. Signs are counted likewise. A percentage is null where the mean size is within the margin. Agreement between methods doesn't show that they're right.", "quantities": [{"quantity": "the barrier for one neutral atom to pass through, from where it lands on the upper face (0 where it falls into the opening; a low one can hide a deep trap, as it leaves out the energy to get away), in eV", "methods_and_checks": ["Plane-wave PAW DFT in our DFT code, on a neutral, free-standing sheet. r²SCAN+rVV10 (in TaS₂ and NbS₂, rev-vdW-DF2) relaxed the minima and paths, which the learned potential PET-MAD-S 1.6 proposed, and the other functionals are single points at its structures. The barriers are unchecked, as we found no measured one for a metal's passage through a known opening. Against related measurements, mostly on supported sheets or bulk crystals, r²SCAN+rVV10 missed two of our marks. Taking a top under the free atom's energy plus 0.3 eV as passable, it gave 4 of 5 reported outcomes (3 of them inferred with DFT's help), but not the only one that was blocked, Au at bilayer silica. For K on graphene it gave a binding 46% (0.46 eV) stronger, and a height just over 7% lower, than those on graphite, against marks of 25% and 7%. It met our marks on 6 bond lengths in graphene's holes (1.2% off on average; 4 are EXAFS fits of N-doped carbon powders) and on adatoms' sites and magnetism (5 of 6 right, but not Co's site). The search can miss a lower path or minimum. A second one, with other random starts and twice the effort, moved 5 of 58 random cases' barriers by over 0.1 eV: one down by 0.4 eV (53%), and four up by 8 to 14%. Another learned potential led DFT to a barrier over 0.1 eV lower in 2 of 27 (by 4 to 5%), and to such a deeper minimum in 1 of 28 (by 7% of its binding). Cells about twice as large moved 10 barriers by 0.05 eV on average (1.5% of their mean, but 45% of the smallest), and their binding energies by up to 7%, though the cases that depend most on the k-mesh weren't among them. In 4 cases VASP, on the same structures, differed by up to 0.02 eV in the barrier (at most 8%) and up to 0.13 eV in the binding energy (29% of that one)."], "members": [{"member": "O in place of one Se of the upper face", "note": "In r²SCAN+rVV10 the cell's moment is 5 μB at the upper landing and 1 at the top, so the barrier assumes that the spin changes freely on the way.", "r²SCAN+rVV10": 2.39, "HSE06+rVV10": 2.93, "rev-vdW-DF2": 1.52, "RPBE": 1.9}, {"member": "no defect", "note": "In r²SCAN+rVV10 the cell's moment is 5 μB at the upper landing and 3 at the top, so the barrier assumes that the spin changes freely on the way.", "r²SCAN+rVV10": 0.94, "HSE06+rVV10": 1.53, "rev-vdW-DF2": 0.29, "RPBE": 0.5}, {"member": "one Mo vacancy", "note": "From above the atom relaxes as far as it does from below, so no barrier was found on the way in. What holds it back is the depth of its minimum. In r²SCAN+rVV10 the opening holds the atom 6.9 eV more tightly than the perfect sheet does, so getting away costs more than passing.", "r²SCAN+rVV10": 0.0}, {"member": "one Se vacancy in the upper face", "note": "In r²SCAN+rVV10 the cell's moment is 3 μB at the upper landing and 1 at the top, so the barrier assumes that the spin changes freely on the way.", "r²SCAN+rVV10": 3.31, "HSE06+rVV10": 3.93, "rev-vdW-DF2": 2.46, "RPBE": 2.84}, {"member": "two Se vacancies, one in each face and as close as they can be", "note": "In r²SCAN+rVV10 the cell's moment is 3 μB at the upper landing and 1 at the top, so the barrier assumes that the spin changes freely on the way. The top is a crossing of two electronic states, and not a smooth saddle. Other functionals would put that crossing elsewhere, so their single points there are probably too low.", "r²SCAN+rVV10": 2.24, "HSE06+rVV10": 2.38, "rev-vdW-DF2": 1.8, "RPBE": 2.06}, {"member": "a vacancy of one Mo and three of its Se neighbours (cut from the upper face)", "note": "A negative barrier means that those single points put the top's structure under the landing's, so that they show no barrier at that structure. In r²SCAN+rVV10 the cell's moment is 5 μB at the upper landing and 3 at the top, so the barrier assumes that the spin changes freely on the way. In r²SCAN+rVV10 the opening holds the atom 3.4 eV more tightly than the perfect sheet does, so getting away costs more than passing. The top is a crossing of two electronic states, and not a smooth saddle. Other functionals would put that crossing elsewhere, so their single points there are probably too low.", "r²SCAN+rVV10": 0.09, "HSE06+rVV10": 0.11, "rev-vdW-DF2": -0.01, "RPBE": -0.03}, {"member": "two neighbouring empty Se columns", "note": "A trap lies on the path, out of which the atom has to climb about 0.6 eV in r²SCAN+rVV10, more than the barrier from above. In r²SCAN+rVV10 the cell's moment is 3 μB at the upper landing and 5 at the top, so the barrier assumes that the spin changes freely on the way. In r²SCAN+rVV10 the opening holds the atom 2.8 eV more tightly than the perfect sheet does, so getting away costs more than passing. The highest band stopped early, with forces of up to 0.07 eV/Å, though its top had settled.", "r²SCAN+rVV10": 0.31, "HSE06+rVV10": 0.31, "rev-vdW-DF2": 0.37, "RPBE": 0.36}, {"member": "a vacancy of one Mo and all its six Se neighbours", "note": "A trap lies on the path, out of which the atom has to climb about 0.4 eV in r²SCAN+rVV10, more than the barrier from above. In r²SCAN+rVV10 the opening holds the atom 4.1 eV more tightly than the perfect sheet does, so getting away costs more than passing. ", "r²SCAN+rVV10": 0.18, "HSE06+rVV10": 0.22, "rev-vdW-DF2": 0.23, "RPBE": 0.09}], "agreement": {"margin": 0.1, "all methods": {"on_each_member's_sign": {"agree": 5, "disagree": 0, "too_close_to_tell": 2}, "on_each_pair's_order": {"agree": 16, "disagree": 1, "too_close_to_tell": 4}}, "HSE06+rVV10 against r²SCAN+rVV10": {"on_each_member's_sign": {"agree": 6, "disagree": 0, "too_close_to_tell": 1}, "on_each_pair's_order": {"agree": 19, "disagree": 0, "too_close_to_tell": 2}, "mean_difference": 0.279, "mean_absolute_difference_as_percent_of_the_mean_size": 20.6, "mean_absolute_difference_in_changes_between_members_as_percent_of_their_mean_size": 21.9}, "rev-vdW-DF2 against r²SCAN+rVV10": {"on_each_member's_sign": {"agree": 6, "disagree": 0, "too_close_to_tell": 1}, "on_each_pair's_order": {"agree": 17, "disagree": 1}, "mean_difference": -0.4, "mean_absolute_difference_as_percent_of_the_mean_size": 31.9, "mean_absolute_difference_in_changes_between_members_as_percent_of_their_mean_size": 32.1}, "RPBE against r²SCAN+rVV10": {"on_each_member's_sign": {"agree": 5, "disagree": 0, "too_close_to_tell": 2}, "on_each_pair's_order": {"agree": 19, "disagree": 1, "too_close_to_tell": 1}, "mean_difference": -0.249, "mean_absolute_difference_as_percent_of_the_mean_size": 19.5, "mean_absolute_difference_in_changes_between_members_as_percent_of_their_mean_size": 16.9}}}, {"quantity": "the atom's binding energy in the deepest minimum that was found at the opening with the sheet's atoms in their places, from the free atom (positive where it binds), in eV", "methods_and_checks": ["Plane-wave PAW DFT in our DFT code, on a neutral, free-standing sheet. r²SCAN+rVV10 (in TaS₂ and NbS₂, rev-vdW-DF2) relaxed the minima and paths, which the learned potential PET-MAD-S 1.6 proposed, and the other functionals are single points at its structures. The barriers are unchecked, as we found no measured one for a metal's passage through a known opening. Against related measurements, mostly on supported sheets or bulk crystals, r²SCAN+rVV10 missed two of our marks. Taking a top under the free atom's energy plus 0.3 eV as passable, it gave 4 of 5 reported outcomes (3 of them inferred with DFT's help), but not the only one that was blocked, Au at bilayer silica. For K on graphene it gave a binding 46% (0.46 eV) stronger, and a height just over 7% lower, than those on graphite, against marks of 25% and 7%. It met our marks on 6 bond lengths in graphene's holes (1.2% off on average; 4 are EXAFS fits of N-doped carbon powders) and on adatoms' sites and magnetism (5 of 6 right, but not Co's site). The search can miss a lower path or minimum. A second one, with other random starts and twice the effort, moved 5 of 58 random cases' barriers by over 0.1 eV: one down by 0.4 eV (53%), and four up by 8 to 14%. Another learned potential led DFT to a barrier over 0.1 eV lower in 2 of 27 (by 4 to 5%), and to such a deeper minimum in 1 of 28 (by 7% of its binding). Cells about twice as large moved 10 barriers by 0.05 eV on average (1.5% of their mean, but 45% of the smallest), and their binding energies by up to 7%, though the cases that depend most on the k-mesh weren't among them. In 4 cases VASP, on the same structures, differed by up to 0.02 eV in the barrier (at most 8%) and up to 0.13 eV in the binding energy (29% of that one)."], "members": [{"member": "O in place of one Se of the upper face", "r²SCAN+rVV10": 1.55, "HSE06+rVV10": 1.37, "rev-vdW-DF2": 1.26, "RPBE": 0.68}, {"member": "no defect", "r²SCAN+rVV10": 0.88, "HSE06+rVV10": 0.68, "rev-vdW-DF2": 0.62, "RPBE": 0.17}, {"member": "one Mo vacancy", "r²SCAN+rVV10": 7.81, "HSE06+rVV10": 7.13, "rev-vdW-DF2": 8.27, "RPBE": 7.43}, {"member": "one Se vacancy in the upper face", "r²SCAN+rVV10": 3.53, "HSE06+rVV10": 3.41, "rev-vdW-DF2": 3.4, "RPBE": 2.83}, {"member": "two Se vacancies, one in each face and as close as they can be", "note": "The top is a crossing of two electronic states, and not a smooth saddle. Other functionals would put that crossing elsewhere, so their single points there are probably too low.", "r²SCAN+rVV10": 2.99, "HSE06+rVV10": 2.81, "rev-vdW-DF2": 2.96, "RPBE": 2.39}, {"member": "a vacancy of one Mo and three of its Se neighbours (cut from the upper face)", "note": "The top is a crossing of two electronic states, and not a smooth saddle. Other functionals would put that crossing elsewhere, so their single points there are probably too low.", "r²SCAN+rVV10": 4.26, "HSE06+rVV10": 3.78, "rev-vdW-DF2": 4.16, "RPBE": 3.71}, {"member": "two neighbouring empty Se columns", "note": "The highest band stopped early, with forces of up to 0.07 eV/Å, though its top had settled.", "r²SCAN+rVV10": 3.69, "HSE06+rVV10": 3.4, "rev-vdW-DF2": 3.55, "RPBE": 2.91}, {"member": "a vacancy of one Mo and all its six Se neighbours", "note": "In r²SCAN+rVV10 a minimum with an atom of the sheet out of its place lies 0.22 eV deeper. ", "r²SCAN+rVV10": 4.94, "HSE06+rVV10": 4.56, "rev-vdW-DF2": 4.76, "RPBE": 4.44}], "agreement": {"margin": 0.1, "all methods": {"on_each_member's_sign": {"agree": 8, "disagree": 0}, "on_each_pair's_order": {"agree": 27, "disagree": 0, "too_close_to_tell": 1}}, "HSE06+rVV10 against r²SCAN+rVV10": {"on_each_member's_sign": {"agree": 8, "disagree": 0}, "on_each_pair's_order": {"agree": 27, "disagree": 0, "too_close_to_tell": 1}, "mean_difference": -0.314, "mean_absolute_difference_as_percent_of_the_mean_size": 8.5, "mean_absolute_difference_in_changes_between_members_as_percent_of_their_mean_size": 8.8}, "rev-vdW-DF2 against r²SCAN+rVV10": {"on_each_member's_sign": {"agree": 8, "disagree": 0}, "on_each_pair's_order": {"agree": 28, "disagree": 0}, "mean_difference": -0.0838, "mean_absolute_difference_as_percent_of_the_mean_size": 5.4, "mean_absolute_difference_in_changes_between_members_as_percent_of_their_mean_size": 9.6}, "RPBE against r²SCAN+rVV10": {"on_each_member's_sign": {"agree": 8, "disagree": 0}, "on_each_pair's_order": {"agree": 27, "disagree": 0, "too_close_to_tell": 1}, "mean_difference": -0.636, "mean_absolute_difference_as_percent_of_the_mean_size": 17.2, "mean_absolute_difference_in_changes_between_members_as_percent_of_their_mean_size": 7.8}}}]}